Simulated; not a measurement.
{"formula": "Cs4V2O3(SO4)4", "space_group": "P-1", "property": "Bader charges", "method": {"name": "r²SCAN, with Bader's analysis of the density", "program": "our DFT code", "known_error": "In our tests on over 100 crystals, our DFT code's and VASP's mean charges of an element differed by 0.01 e in the median, and by about 0.3 e at most, in perchlorates, where our DFT code's match a calculation with all the electrons."}, "notes": ["Sites are numbered by element in the order of the structure's list, and are given only where an element's atoms differ by 0.05 e or more.", "A Bader charge is not an oxidation state: in a salt it's usually smaller, and in an alloy it also counts how the atoms share the space.", "Our own script averages the atoms' charges, and gives any maximum of the density on a bond between two like atoms of a non-metal or metalloid to those atoms.", "The remaining notes are on the crystal's structure and ground state.", "In our tests on thirteen oxides of pentavalent V, the gap in r²SCAN was from 13% narrower than the measured one to 30% wider, and more often wider."], "values": {"mean_charges_e": {"Cs": 0.94, "V": 2.28, "S": 4.02, "O": -1.28}, "charges_of_unlike_sites_e": {"O1": -1.4, "O2": -0.75, "O3": -1.42, "O4": -1.23, "O5": -1.32, "O6": -0.74, "O7": -1.33, "O8": -1.0, "O9": -1.42, "O10": -1.41, "O11": -1.34, "O12": -1.41, "O13": -1.42, "O14": -1.4, "O15": -1.41, "O16": -1.32, "O17": -1.22, "O18": -1.41, "O19": -1.42}, "mean_basin_volumes_Å3": {"Cs": 37.1, "V": 6.8, "S": 3.7, "O": 17.5}}, "structure": {"cell": {"a": 8.214, "b": 11.085, "c": 11.849, "alpha": 79.83, "beta": 88.7, "gamma": 75.69}, "sites": [["Cs", "2i", 0.0321, 0.2789, 0.4126], ["Cs", "2i", 0.2622, 0.2164, 0.8881], ["Cs", "2i", 0.3185, 0.6895, 0.9014], ["Cs", "2i", 0.45, 0.8091, 0.4954], ["V", "2i", 0.1589, 0.9134, 0.1814], ["V", "2i", 0.2215, 0.5883, 0.2875], ["S", "2i", 0.1049, 0.0119, 0.6702], ["S", "2i", 0.1743, 0.4494, 0.1352], ["S", "2i", 0.3628, 0.0574, 0.2143], ["S", "2i", 0.4291, 0.4647, 0.6881], ["O", "2i", 0.0265, 0.4008, 0.142], ["O", "2i", 0.0741, 0.5758, 0.3734], ["O", "2i", 0.0659, 0.9477, 0.3807], ["O", "2i", 0.0708, 0.0302, 0.7997], ["O", "2i", 0.1267, 0.5935, 0.1338], ["O", "2i", 0.1665, 0.9015, 0.0508], ["O", "2i", 0.1804, 0.0923, 0.1711], ["O", "2i", 0.1962, 0.7543, 0.2536], ["O", "2i", 0.1821, 0.8783, 0.6749], ["O", "2i", 0.2135, 0.0937, 0.6257], ["O", "2i", 0.272, 0.4121, 0.25], ["O", "2i", 0.2841, 0.4193, 0.0419], ["O", "2i", 0.3324, 0.5955, 0.6665], ["O", "2i", 0.3453, 0.3769, 0.6519], ["O", "2i", 0.376, 0.0953, 0.3235], ["O", "2i", 0.3889, 0.9125, 0.2302], ["O", "2i", 0.4066, 0.5393, 0.3864], ["O", "2i", 0.4717, 0.099, 0.1266], ["O", "2i", 0.4984, 0.5772, 0.1945]], "relaxed_in": "r²SCAN", "starting_structure": "a calculated one from the Open Quantum Materials Database"}, "ground_state": {"method": "r²SCAN", "program": "our DFT code", "energy_above_hull_meV_per_atom": 0, "magnetic_order": "none"}, "run_times": {"this_property": ["Our DFT code, r²SCAN single point with Bader charges (58 atoms, 45 k-points): 70 s on 16 vCPUs (AMD EPYC)."]}}